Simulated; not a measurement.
{"formula": "BaCaZnSn", "space_group": "F-43m", "property": "band gap under pressure", "method": {"name": "r²SCAN, from cells of slightly less and more volume with the shape and atoms relaxed, at 0 K", "program": "dft", "known_error": "In our tests of r²SCAN on nine mostly stiff crystals without moments, the gap's dE/d ln V was on average 1.0 eV from the measured one and its dE/dP 7 meV per GPa, though a soft crystal's error per GPa can be many times that."}, "notes": ["The slopes leave out spin–orbit coupling, which can change them."], "caution": "Some of these results are doubtful; see the notes after them.", "values": {"gap_slope_with_pressure_meV_per_GPa": -44.2, "gap_slope_with_log_volume_eV": 1.4, "least_direct_gap_slope_with_log_volume_eV": 0.88, "hydrostatic_bulk_modulus_GPa": 31.7}, "structure": {"cell": {"a": 7.991}, "sites": [["Ba", "4a", 0, 0, 0], ["Ca", "4b", 0.5, 0.5, 0.5], ["Zn", "4c", 0.25, 0.25, 0.25], ["Sn", "4d", 0.75, 0.75, 0.75]], "relaxed_in": "r²SCAN", "starting_structure": "a calculated one from the Alexandria database"}, "ground_state": {"method": "r²SCAN", "program": "dft", "energy_above_hull_meV_per_atom": 158, "band_gap_eV": 0.16, "band_gap_with_spin_orbit_eV": 0.16, "magnetic_order": "none"}, "notes_on_the_results": {"notes": ["With 1% less and more volume (steps of 0.01 in ln V), and the shape and atoms relaxed, the pressure changes by +0.32 and −0.31 GPa, which is a bulk modulus of 31.7 GPa.", "The r²SCAN gap changes by −14 meV when squeezed and by +14 meV when stretched, so dE/d ln V is 1.40 eV and dE/dP is −44.2 meV per GPa.", "The least direct gap changes by −9 meV when squeezed and by +9 meV when stretched, so its dE/d ln V is 0.88 eV and its dE/dP is −27.7 meV per GPa.", "A slope of under 1 eV in the volume is within the method's error, so even its sign is unsure.", "The remaining notes are on the crystal's structure and ground state.", "In r²SCAN, a gap as narrow as this crystal's is often half the real one, or less."]}, "run_times": {"this_property": ["r²SCAN relaxation in a fixed cell, 3 runs (4 atoms, 7×7×7 k-mesh, 1 step): 12 to 14 s each on 4 vCPUs (Intel Xeon), summing to 40 s.", "r²SCAN single point with band energies, 3 runs (4 atoms, 6×6×6 k-mesh, bands at 50 k-points): 17 to 20 s each on 4 vCPUs (Intel Xeon), summing to 55 s.", "Together these used 6.3 vCPU-minutes."]}}